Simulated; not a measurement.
{"formula": "LiBaMnH6", "space_group": "P-6m2", "property": "magnetic ground state among collinear orders", "method": {"name": "r²SCAN", "program": "dft", "known_error": "On metals of V to Ni other than oxides and halides in our tests, it told rightly whether a magnet has a net moment or is an antiferromagnet in 82 of 96, made strong magnets' net moments 14% too large on average, and gave moments to 13 of 22 that have no magnetic order. Its competing phases and elements may have used any of our builds. Put on one zero, their energies agreed within 0.13 meV per atom in nine of ten, but about one magnetic run in fifty ended in another state."}, "notes": ["The moments are spins alone, and a site's is that within a sphere whose radius is about 0.4 of its atom's shortest bond.", "Moments that are too large can reverse the polarisation's sign, as they do in iron.", "In our tests r²SCAN made most magnetic metals' net moments too large, a few by over half. A weak moment can be several times too large, and even a large one may not be real."], "caution": "Some of these results are doubtful; see the notes after them.", "values": {"magnetic_order": "ferromagnetic", "kind_of_order_is_decided_in_this_method": true, "net_moment_μB_per_formula_unit": 3.0, "magnetisation_T": 0.35, "site_moments_μB": {"Mn": 2.31, "H": -0.03}, "spin_polarisation_at_fermi_level_percent": -13, "list_of_orders": [{"order": "parallel spins", "energy_meV_per_magnetic_atom": 0}, {"order": "spins opposed in none of the Mn–Mn pairs at 4.84 Å and half at 4.99 Å", "energy_meV_per_magnetic_atom": 37}, {"order": "spins opposed in none of the Mn–Mn pairs at 4.84 Å and all at 4.99 Å", "energy_meV_per_magnetic_atom": 79}, {"order": "spins opposed in 2/3 of the Mn–Mn pairs at 4.84 Å and none at 4.99 Å", "energy_meV_per_magnetic_atom": 181}]}, "structure": {"cell": {"a": 4.84, "c": 4.959}, "sites": [["Li", "1a", 0, 0, 0], ["Ba", "1d", "1/3", "2/3", 0.5], ["Mn", "1e", "2/3", "1/3", 0], ["H", "6n", 0.8173, 0.1827, 0.2185]], "relaxed_in": "r²SCAN", "starting_structure": "a calculated one from the Alexandria database"}, "ground_state": {"method": "r²SCAN", "program": "dft", "energy_above_hull_meV_per_atom": 59}, "notes_on_the_results": {"notes": ["By their coarse meshes of k-points, the list's energies can be several meV off.", "The polarisation is averaged over about 0.1 eV, and is negative since it favours the minority spin.", "This is the lowest state found from ten collinear starts. The list's distances and energies, per Mn, are from rougher runs with fewer k-points, on the structure relaxed from parallel spins. With the two compared states relaxed and with the full k-points, the best other state of short period (spins opposed in none of the pairs at 4.84 Å and all at 4.99 Å) lies 72 meV per Mn higher. An order that turns over less often, as with two layers up and two down, or unevenly, as with one spin in four, lies closer to parallel spins, at +37 meV per Mn with the full k-points, but isn't counted as the best other state. The list leaves out further states, from +269 up."]}}